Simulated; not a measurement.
{"step": "Ru(acac)3* → Ru(acac)2* + acac*", "covered_by": "Ru*, 36 in the cell, or 22.3 a nm²", "abbreviations": {"acac": "acetylacetonate, C5H7O2"}, "face": "RuAl(100)", "about": "Part of a network of reactions for the thermal atomic layer deposition of RuAl on itself. The slab was cut from the crystal at rev-vdW-DF2's lattice (a = 2.993 Å), and is 8.8 Å thick, with its lowest 57% of atoms held and Al outermost. In rev-vdW-DF2 it had the lowest surface energy of 8 endings of 5 low-index faces that aren't polar, each in its smallest cell, at chemical potentials midway between those of the film's equilibria with its two neighbouring solids. In rev-vdW-DF2's tests of this slab with Cl, CO and an adatom, a finer k-mesh than the energies' moved an energy of adsorption by up to 0.02 eV (0.9%), a wider cell (where the site was the same) by 0.02 eV (0.9%), and more held layers by 0.02 eV (1.2%), where the percentages are of those energies' mean size.", "method": "Plane-wave PAW DFT in our DFT code. rev-vdW-DF2 made the structures and vibrations, from starts that learned potentials proposed, and r²SCAN+rVV10, optB88-vdW and RPBE are single points on those structures. optB88-vdW is close kin to rev-vdW-DF2, so their agreement shows little. RPBE has no dispersion, so it binds large fragments too weakly, to the slab and to each other. A star marks what is adsorbed. Energies are electronic, with no zero-point energy unless they say so. PET-MAD ran with D3 dispersion. The slab is Al72Ru54, with its lowest 72 atoms held, in a cell of 1.61 nm² by 32.5 Å, with a dipole correction. Its k-mesh is 2×2 shifted for structures and 3×3 for energies, which are extrapolated from a Gaussian smearing of 0.2 eV. Each energy had a search for lower electronic states. rev-vdW-DF2's also tested for a magnet, and the other methods have spin only where it found one. In a bond or a structure the slab's atoms are marked (s) and the layer's (l), and z is from the slab's highest atom under the layer alone. Atoms count as bonded within 1.22 times the sum of their covalent radii plus 0.1 Å, and hollows of different stacking aren't told apart. Wavenumbers are with the slab held still, so by the reduced mass the stretch of a bond to one of its atoms is too low, by up to about half where that atom is much the lighter. The layer is held still too, so the stretch of a heavy atom's bond to one of its light atoms can be several times too low. The layer serves as the surface. Its atoms stay near their places in the lowest arrangement found in which all touch the slab, and none of the slab's moves by over about 1.8 Å. Each energy is taken against that layer alone. Whatever the equation names is added to the whole layer. Whether such a layer would form, or last at a process's temperature, isn't tested here. Each reactant and product is at its lowest found, in a cell of its own with the whole layer.", "the_layer_alone_in_rev-vdW-DF2": {"copies_by_their_bonds": {"Ru to 4 Al and 1 Ru": 18, "Ru to 1 Al": 10, "no bond to the slab": 8}, "contacts_of_bonding_length_between_copies": {"Ru–Ru": 124}}, "search": "The learned potential PET-MAD began 32 scans, and refined the lowest. DFT tried 2 of its lowest paths, and a lower one may exist. Moves between sites are taken to be faster than the step.", "known_errors": ["Against 15 barriers of small molecules on Ru, Rh, Ir and NiAl, derived from measurements (three are those of functionals that match molecular beams, one of them RPBE), the mean absolute error was 0.41 eV (46% of the mean size) in rev-vdW-DF2, 0.50 (55%) in r²SCAN+rVV10, 0.35 (39%) in optB88-vdW and 0.16 (18%) in RPBE. On average rev-vdW-DF2 put the 7 from the gas 0.56 eV (77%) too low, the 5 splittings on the surface 0.29 eV (31%) too low and the 3 recombinations 0.28 eV (22%) too high. In rev-vdW-DF2, 29 differences between them of over 0.2 eV (0.87 on average) were 58% off, and 86% had the right sign. So rev-vdW-DF2 missed our pass mark (0.2 eV and 25%, with differences under 50% off and 85% right in sign). RPBE met it. Trends between faces are barely tested. No measured case had a halogen, a precursor or a large ligand, or was on Mo or a silicide.", "In all 26 whole reactions that were checked against tabulated enthalpies (of metal halides, carbonyls and RuO₄), all four methods put the way from the gaseous precursor to the film too far uphill, by a mean 1.6 to 1.9 eV a molecule (47% to 57% of the mean size). Their spread doesn't show this error, and how it's shared among the steps is unknown.", "That check is of clean faces. Among spectators only two values were checked, water's binding among O on Ru and CO's barrier to burning among O on Rh (with 0.44 of a layer, against the measured 0.5), and the mean absolute error was 0.18 eV (20% of the mean size) in rev-vdW-DF2, 0.33 (37%) in r²SCAN+rVV10, 0.18 (21%) in optB88-vdW and 0.27 (30%) in RPBE. These are too few for a pass.", "A lower arrangement may exist. A fragment that is no step's reactant has seldom had such a start.", "Of 161 random states and tops on covered faces, a search twice as long from another seed found one lower by over 0.1 eV for 29 (18%), by 1.12 eV at most, and only a higher one for 25. It found one for 1 of the 2 that had none.", "In 14 random cases with no spin in the narrower cells, VASP's r²SCAN+rVV10 gave the saddles' heights over their two ends within 0.008 eV of this program's on average (1.0% of their mean size), and 0.04 eV at worst."], "outcome": "On the lowest proposed path DFT couldn't converge this step's saddle, so the barrier is only an estimate, which may be too high or too low. The top is no stationary point: DFT relaxed it with its reacting coordinates held where PET-MAD's path was highest, and with springs on any other bond within the adsorbate that was about to part. ", "in_rev-vdW-DF2": {"apart": {"Ru(acac)3*": "Ru to 3 Ru; C to 1 Ru (×5); O to 1 Ru (×4); C to 2 Ru"}, "at_the_top": {"bonds_to_the_slab_Å": {"Ru1–Ru(l)": [2.31], "C20–Ru(l)": [2.24], "O21–Ru(l)": [1.95], "C22–Ru(l)": [2.36], "C24–Ru(l)": [2.13], "O29–Ru(l)": [2.0], "C34–Ru(l)": [2.18], "O35–Ru(l)": [2.06], "C36–Ru(l)": [2.4, 2.46], "C38–Ru(l)": [2.16]}, "own_bonds_Å": {"C2–C6": 1.51, "Ru1–O7": 2.11, "C6–O7": 1.28, "C6–C8": 1.41, "C8–C10": 1.4, "C10–C11": 1.5, "Ru1–O15": 2.02, "C10–O15": 1.29, "C16–C20": 1.52, "C20–O21": 1.36, "C20–C22": 1.44, "C22–C24": 1.48, "C24–C25": 1.52, "C24–O29": 1.39, "C30–C34": 1.51, "Ru1–O35": 2.09, "C34–O35": 1.39, "C34–C36": 1.45, "C36–C38": 1.46, "C38–C39": 1.52, "Ru1–O43": 1.97, "C38–O43": 1.35}, "bader_charge_e": -1.5, "bader_charges_e": {"Ru1": 1.14, "C2": 0.02, "C6": 0.77, "O7": -1.1, "C8": -0.05, "C10": 0.73, "C11": 0.01, "O15": -1.09, "C16": 0.02, "C20": 0.49, "O21": -0.99, "C22": -0.14, "C24": 0.43, "C25": 0.02, "O29": -0.98, "C30": 0.03, "C34": 0.41, "O35": -1.02, "C36": -0.16, "C38": 0.5, "C39": 0.03, "O43": -0.97}, "work_function_eV": {"the_layer_alone": 5.03, "with_it": 4.05}, "moment_of_the_cell_μB": {"the_layer_alone": 4.89, "with_it": 3.14}, "wavenumbers_cm-1": "29 32 55 58 77 87 94 102 113 122 132 148 157 159 161 169 174 190 198 203 209 217 221 225 235 235 243 246 258 278 286 289 310 328 363 375 383 395 412 425 433 439 472 490 533 542 561 575 587 593 628 640 657 665 766 772 784 823 827 844 855 923 932 933 951 984 985 997 998 1001 1001 1003 1006 1011 1014 1065 1071 1137 1147 1181 1185 1214 1252 1254 1265 1336 1336 1342 1343 1350 1351 1377 1380 1388 1392 1405 1411 1414 1414 1415 1420 1422 1423 1426 1428 1436 1508 1530 2880 2892 2906 2911 2912 2947 2959 2973 2974 2979 2990 2991 3010 3010 3020 3025 3042 3048 3051 3094 3108"}}, "notes": ["Ru(acac)3* is bound differently on the clean face (C to 1 Al; O to 1 Al (×3)), so the two faces' values are of unlike states.", "The clean face's top is no saddle.", "The two faces' tops are bound in unlike ways, so their difference includes a change of path."], "doubts": ["Some of these results are doubtful; see the notes after them."], "notes_on_the_results": {"doubts": ["The top has a moment in r²SCAN+rVV10 that differs from rev-vdW-DF2's by over 2 μB, so that energy may include the slab's own magnetism.", "The layer alone has a moment in r²SCAN+rVV10 and RPBE that differs from rev-vdW-DF2's by over 2 μB, so that energy may include the slab's own magnetism.", "Another path has a saddle in rev-vdW-DF2, at +1.03 eV from this top."]}, "run_times": ["a search for a fragment's layers with the learned potential PET-MAD (164 atoms): 3,886 s on 16 vCPUs (AMD EPYC).", "anneals by molecular dynamics, and relaxations with a learned potential, and not DFT (162 atoms): 92 s on one shared H100.", "relaxations with a learned potential, and not DFT (162 atoms): 1 s on one shared H100.", "rev-vdW-DF2 relaxation of a slab in our DFT code, 3 runs (162 atoms): 983 to 1,100 s each on 16 vCPUs (AMD EPYC, Intel Xeon).", "rev-vdW-DF2 single point on a slab in our DFT code, with a search for lower electronic states, 3 runs (162 to 205 atoms): 1,925 to 2,779 s each on 32 vCPUs (AMD EPYC, Intel Xeon).", "a search for a fragment's poses with the learned potential PET-MAD (205 atoms): 5,308 s on 16 vCPUs (Intel Xeon).", "a search for a step's saddles with the learned potential PET-MAD (205 atoms): 3,987 s on 16 vCPUs (Intel Xeon).", "a run of our DFT code that needed more memory (205 atoms): 1,090 s on 16 vCPUs (AMD EPYC).", "rev-vdW-DF2 search for a saddle and its ends in our DFT code, with the learned potential PET-MAD choosing the steps (205 atoms): 33,212 s on 32 vCPUs (Intel Xeon).", "r²SCAN+rVV10 single point on a slab in our DFT code, with a search for lower electronic states, 2 runs (162 to 205 atoms): 618 to 2,468 s each on 32 vCPUs (AMD EPYC, Intel Xeon).", "optB88-vdW single point on a slab in our DFT code, with a search for lower electronic states, 2 runs (162 to 205 atoms): 279 to 402 s each on 32 vCPUs (AMD EPYC).", "RPBE single point on a slab in our DFT code, with a search for lower electronic states, 2 runs (162 to 205 atoms): 319 to 507 s each on 32 vCPUs (AMD EPYC, Intel Xeon).", "rev-vdW-DF2 single point on a slab in our DFT code, with a search for lower electronic states (162 atoms): 372 s on 16 vCPUs (AMD EPYC).", "rev-vdW-DF2 force constants of an adsorbate by finite differences in our DFT code, 8 runs (205 atoms): 2,797 to 13,068 s each on 16 vCPUs (AMD EPYC, Intel Xeon)."]}